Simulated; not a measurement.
{"formula": "Hg4Te2SeS", "space_group": "I-42m", "property": "optical response and colour of a metal", "method": {"name": "r²SCAN+rVV10", "program": "dft", "known_error": "In our tests on 21 metals, its reflectance near 633 nm missed the measured one by 4 percentage points in the median, but by 19 to 28 in copper, TiN and AuAl₂, and in an earlier test by 38 in VN."}, "notes": ["The spectrum is that of independent particles, without local fields or spin–orbit coupling. The free electrons' damping isn't calculated, but taken as 0.1 eV. The transitions between bands are smeared by 0.1 eV, and their lifetimes, which would smooth peaks and dips, are left out.", "A reflectance is a flat surface's at normal incidence, and the colour is that of its mirror reflection in daylight. They and ε are means over polarisations. The film is free-standing and has that mean ε, and the sunlight is AM1.5G. The sphere is far smaller than the wavelength, and a value for a range is a mean over photon energy."], "caution": "Some of these results are doubtful; see the notes after them.", "values": {"unscreened_plasma_energy_of_free_electrons_eV": null, "polarisation_of_plasmon_and_onset": "none, as they are those of the mean ε", "lowest_plasmon_eV": null, "interband_onset_eV": null, "reflectance_percent": {"450 nm": 31, "550 nm": 32, "633 nm": 34, "650 nm": 34}, "permittivity_at_633_nm": {"ε1": 9.5, "ε2": 8.4}, "interband_ε2": {"0.5 eV": 4.7, "0.75 eV": 4.5, "1 eV": 4.4, "1.25 eV": 4.5, "1.5 eV": 5.1, "2 eV": 8.5, "3 eV": 7.6, "5 eV": 9.6}, "colour_CIELAB": {"L*": 64, "a*": 1, "b*": 2, "C*": 2}, "sunlight_absorbed_by_an_opaque_piece_percent": 68, "daylight_through_a_10_nm_film_percent": 46, "width_of_hyperbolic_range_eV": 0.0, "absorption_of_a_small_sphere_in_water_um2_per_um3": {"400 to 700 nm": 11, "700 to 1350 nm": 3.0}, "mean_interband_ε2_from_800_to_2500_nm": 4.6}, "structure": {"cell": {"a": 6.289, "c": 12.491}, "sites": [["Hg", "8i", 0.2425, 0.2425, 0.386], ["Te", "4d", 0, 0.5, 0.25], ["Se", "2a", 0, 0, 0], ["S", "2b", 0, 0, 0.5]], "relaxed_in": "r²SCAN+rVV10", "starting_structure": "a calculated one from the Alexandria database"}, "ground_state": {"method": "r²SCAN+rVV10", "program": "dft", "energy_above_hull_meV_per_atom": 37, "magnetic_order": "none"}, "notes_on_the_results": {"notes": ["In this method it is a semimetal, whose few free carriers depend on how the Fermi level is smeared. Their plasma energy comes out about 0.2 eV, which is too rough to count as a value, and the plasmon gets none either.", "Up to 8 eV, the mean ε₂ of the transitions between bands has local peaks of 8.5 at 2.0 eV, 9.4 at 4.9 eV and 8.0 at 6.5 eV. It is already over 1 at 0.3 eV, the lowest energy that is looked at, so no onset is given.", "At 633 nm, depending on the polarisation, it reflects 33% across c and 38% along c, a contrast of 5 points.", "Between 0.5 and 5 eV, a small sphere of it in water absorbs with its most prominent peak at 3.80 eV, where its cross-section for each volume is 27 μm² per μm³ and ε is 3.2 + 6.1i for the polarisation that absorbs most. By 5 eV that cross-section has risen further, to 42. The sphere's plasmon needs ε₁ near −3.5 and a small ε₂.", "From 5.15 eV to 5.47 eV, ε₁ is negative for one polarisation and positive for another. But to count as hyperbolic it has to be larger in size than ε₂ in both, and no such range is 0.05 eV wide. Within that stretch it comes nearest at 5.32 eV, where ε is 0.94 + 6.9i across c and −0.89 + 7.2i along c.", "The remaining notes are on the crystal's structure and ground state.", "The ground state's bands, in r²SCAN+rVV10, touch or overlap only slightly, and that functional can close a real gap."]}, "run_times": {"this_property": ["r²SCAN+rVV10 single point with independent-particle optics (8 atoms, 245 k-points, 67 empty bands): 38 min on 4 vCPUs (AMD EPYC)."]}}